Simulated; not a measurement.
{"formula": "MgCrO4", "space_group": "C2/m", "property": "Bader charges", "method": {"name": "r²SCAN, with Bader's analysis of the density", "program": "our DFT code", "known_error": "In our tests on over 100 crystals, our DFT code's and VASP's mean charges of an element differed by 0.01 e in the median, and by about 0.3 e at most, in perchlorates, where our DFT code's match a calculation with all the electrons."}, "notes": ["Sites are numbered by element in the order of the structure's list, and are given only where an element's atoms differ by 0.05 e or more.", "A Bader charge is not an oxidation state: in a salt it's usually smaller, and in an alloy it also counts how the atoms share the space.", "Our own script averages the atoms' charges, and gives any maximum of the density on a bond between two like atoms of a non-metal or metalloid to those atoms.", "The remaining notes are on the crystal's structure and ground state.", "A real form can lie above another if it is made at high pressure or temperature. DFT can also misrank two forms, as r²SCAN puts rutile above anatase, and hcp Co above bcc.", "In a chromate or an alkali metal's vanadate, the gap in r²SCAN can be too wide, as four were by 15 to 23% in our tests."], "values": {"mean_charges_e": {"Mg": 1.78, "Cr": 2.23, "O": -1.0}, "charges_of_unlike_sites_e": {"O1": -1.25, "O2": -0.94, "O3": -1.11, "O4": -0.9, "O5": -0.91}, "mean_basin_volumes_Å3": {"Mg": 4.8, "Cr": 7.1, "O": 15.5}}, "structure": {"cell": {"a": 9.92, "b": 9.125, "c": 6.743, "beta": 103.89}, "sites": [["Mg", "4g", 0, 0.1806, 0], ["Mg", "4i", 0.2043, 0, 0.3641], ["Cr", "4h", 0, 0.2551, 0.5], ["Cr", "4i", 0.2754, 0, 0.9108], ["O", "4i", 0.143, 0, 0.0373], ["O", "4i", 0.2135, 0, 0.6667], ["O", "8j", 0.0441, 0.1556, 0.3167], ["O", "8j", 0.133, 0.3533, 0.6038], ["O", "8j", 0.136, 0.3524, 0.0233]], "relaxed_in": "r²SCAN", "starting_structure": "a calculated one from the Materials Project"}, "ground_state": {"method": "r²SCAN", "program": "our DFT code", "energy_above_hull_meV_per_atom": 14, "magnetic_order": "none"}, "notes_on_the_results": {"notes": ["The remaining notes are on the crystal's structure and ground state.", "The crystal lies 14 meV per atom above another structure of this formula, one from the Materials Project in space group Cmcm."]}, "run_times": {"this_property": ["Our DFT code, r²SCAN single point with Bader charges (24 atoms, 147 k-points): 16 s on 16 vCPUs (AMD EPYC)."]}}